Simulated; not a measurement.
{"formula": "CaMgO2", "space_group": "Pmmn", "property": "effective masses", "method": {"name": "r²SCAN without spin–orbit coupling or phonons, as the bare bands' conductivity masses, averaged over each edge's carriers at 300 K", "program": "The DFT code and BoltzTraP2 26.3.1", "known_error": "In our tests against HSE06 with spin–orbit coupling, r²SCAN's mean masses were 8% off for the electrons of 12 semiconductors and 13% off for the holes of nine, which were mostly too light."}, "notes": ["A carrier's mass is the harmonic mean over directions.", "The distance to the next band is the least at one k-point, among the states within 0.1 eV of the edge.", "The remaining notes are on the crystal's structure and ground state.", "The gap in r²SCAN is typically 20 to 30% too narrow, by our tests."], "structure": {"origin_choice": 2, "cell": {"a": 3.148, "b": 4.598, "c": 6.398}, "sites": [["Ca", "2a", 0.25, 0.25, 0.1347], ["Mg", "2a", 0.25, 0.25, 0.6162], ["O", "2b", 0.25, 0.75, 0.147], ["O", "2b", 0.25, 0.75, 0.6022]], "relaxed_in": "r²SCAN", "starting_structure": "a calculated one from the Open Quantum Materials Database"}, "values": {"electron_mass_mₑ": 0.75, "electron_masses_by_direction_mₑ": {"along a": 0.59, "along b": 0.69, "along c": 1.2}, "electron_density_of_states_mass_mₑ": 1.6, "effective_density_of_conduction_states_at_300_K_per_cm3": 5.1e+19, "conduction_bottom_at": "Γ", "distance_to_the_next_conduction_band_eV": 0.0, "hole_mass_mₑ": 1.6, "hole_masses_by_direction_mₑ": {"along b": 1.0, "along c": 1.9, "along a": 2.9}, "hole_density_of_states_mass_mₑ": 2.1, "effective_density_of_valence_states_at_300_K_per_cm3": 7.5e+19, "valence_top_at": "Γ", "distance_to_the_next_valence_band_eV": 0.0}, "ground_state": {"method": "r²SCAN", "program": "dft", "energy_above_hull_meV_per_atom": 95, "magnetic_order": "none"}, "run_times": {"this_property": ["r²SCAN single point with band energies, 3 runs (8 atoms, 96 k-points): from 6 s (bands at 256 k-points) to 12 s (bands at 108 k-points) on 4 vCPUs, summing to 25 s.", "r²SCAN single point with band energies, 2 runs (8 atoms, 96 k-points, bands at 320 k-points): 4 s each on 16 vCPUs (AMD EPYC).", "BoltzTraP2, band interpolation and Boltzmann transport (8 atoms, 6 bands, 614 irreducible k-points): 12 s on 4 vCPUs (AMD EPYC).", "Together these used 4.6 vCPU-minutes."]}}